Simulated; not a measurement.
{"formula": "PaP2O7", "space_group": "P2_12_12_1", "property": "magnetic ground state among collinear orders", "method": {"name": "r²SCAN", "program": "dft", "known_error": "On compounds of Ce, Yb and the actinides in our tests, it told rightly whether a magnet has a net moment or is an antiferromagnet in 29 of 41, and gave moments to 30 of 43 that have no magnetic order. Its competing phases and elements may have used any of our builds. Put on one zero, their energies agreed within 0.13 meV per atom in nine of ten, but about one magnetic run in fifty ended in another state."}, "notes": ["The moments are spins alone, and a site's is that within a sphere whose radius is about 0.4 of its atom's shortest bond.", "The values with spin–orbit coupling rest on a further run, with no atom moved and the spins started along c. All the others leave it out.", "Few compounds of Pa have been made, so a missing competing phase is likelier than usual.", "A partly filled 5f shell has several states in r²SCAN, and a calculation can end in one that is up to 0.1 eV per atom above the lowest, with another gap and another ranking of the magnetic orders.", "The moments on protactinium are the spins alone, without the orbital moment, which opposes the spin and is usually as large or larger. The real moments on protactinium, and their order, may be quite different, or they may vanish.", "r²SCAN puts the filled 5f levels of protactinium too high and the empty ones too low, so the real gap may be much wider than r²SCAN's, as it was by 1.5 to 2 eV in our tests of three dioxides.", "With spin–orbit coupling a gap in r²SCAN is usually too narrow, so it needn't be nearer the real one than the gap without."], "caution": "Some of these results are doubtful; see the notes after them.", "values": {"magnetic_order": "ferromagnetic", "kind_of_order_is_decided_in_this_method": false, "net_moment_μB_per_formula_unit": 1.0, "magnetisation_T": 0.068, "site_moments_μB": {"Pa": 0.81}, "with_spin_orbit": {"sizes_of_spin_moments_μB": {"Pa": 0.75}, "net_spin_moment_μB_per_formula_unit": 0.94}, "without_it_on_the_same_k_points": {"sizes_of_spin_moments_μB": {"Pa": 0.81}, "net_spin_moment_μB_per_formula_unit": 1.0}}, "structure": {"cell": {"a": 8.726, "b": 8.817, "c": 8.875}, "sites": [["Pa", "4a", 0.239, 0.247, 0.2333], ["P", "4a", 0.1452, 0.3538, 0.8366], ["P", "4a", 0.1572, 0.8443, 0.1362], ["O", "4a", 0.0111, 0.7726, 0.195], ["O", "4a", 0.0277, 0.8391, 0.6655], ["O", "4a", 0.1619, 0.0129, 0.1685], ["O", "4a", 0.1864, 0.8096, 0.9713], ["O", "4a", 0.1996, 0.2239, 0.7242], ["O", "4a", 0.2007, 0.5054, 0.7771], ["O", "4a", 0.2106, 0.3185, 0.9908]], "relaxed_in": "r²SCAN", "starting_structure": "a guess, made by putting other elements into another crystal's structure, and relaxing or resizing it with learned potentials"}, "ground_state": {"method": "r²SCAN", "program": "dft", "energy_above_hull_meV_per_atom": 0}, "notes_on_the_results": {"notes": ["The lowest orders that were compared lie within 1 meV per magnetic atom of each other, so in this method the crystal would order only below about 10 K, if at all, unless other pairs of spins couple more strongly.", "The crystal's relaxation began in space group P1 with 40 atoms in the primitive cell, and ended within 0.03 Å of the higher symmetry of space group P2_12_12_1.", "An estimate puts this formula's other structure higher. It rests on a stored DFT result in the DFT code's r²SCAN+rVV10, shifted by a fit to the scale of the DFT code's r²SCAN. Only the shift depends on a structure that a learned potential relaxed.", "The magnetic order is undecided, since the lowest states are too close to rank with confidence. One of them has opposed spins and no net moment, and the values are for another.", "This is the lowest state found from 12 collinear starts. With the two compared states relaxed and with the full k-points, the best other state, in which the share of Pa–Pa pairs that are opposed is all at 6.02 Å and none at 6.08 Å, lies within 0.1 meV per Pa of it. The gap depends on the order: in r²SCAN and on the same k-points, another state, with opposed spins and no net moment, has a gap that is 0.09 eV wider."]}}